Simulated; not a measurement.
{"formula": "BaVO2(SeO3)F", "space_group": "Pbca", "property": "Bader charges", "method": {"name": "r²SCAN, with Bader's analysis of the density", "program": "our DFT code", "known_error": "In our tests on over 100 crystals, our DFT code's and VASP's mean charges of an element differed by 0.01 e in the median, and by about 0.3 e at most, in perchlorates, where our DFT code's match a calculation with all the electrons."}, "notes": ["Sites are numbered by element in the order of the structure's list, and are given only where an element's atoms differ by 0.05 e or more.", "A Bader charge is not an oxidation state: in a salt it's usually smaller, and in an alloy it also counts how the atoms share the space.", "Our own script averages the atoms' charges, and gives any maximum of the density on a bond between two like atoms of a non-metal or metalloid to those atoms.", "The remaining notes are on the crystal's structure and ground state.", "In our tests on thirteen oxides of pentavalent V, the gap in r²SCAN was from 13% narrower than the measured one to 30% wider, and more often wider."], "structure": {"cell": {"a": 8.394, "b": 13.133, "c": 10.134}, "sites": [["Ba", "8c", 0.1344, 0.187, 0.2324], ["V", "8c", 0.074, 0.5961, 0.9482], ["Se", "8c", 0.1748, 0.5805, 0.544], ["O", "8c", 0.0385, 0.0152, 0.3764], ["O", "8c", 0.129, 0.6026, 0.3878], ["O", "8c", 0.1451, 0.1467, 0.559], ["O", "8c", 0.1484, 0.6694, 0.8339], ["O", "8c", 0.2365, 0.046, 0.042], ["F", "8c", 0.0938, 0.7028, 0.0914]], "relaxed_in": "r²SCAN", "starting_structure": "a measured one from the Crystallography Open Database"}, "values": {"mean_charges_e": {"Ba": 1.72, "V": 2.31, "Se": 2.1, "O": -1.07, "F": -0.79}, "charges_of_unlike_sites_e": {"O1": -0.97, "O2": -1.16, "O3": -1.14, "O4": -0.93, "O5": -1.13}, "mean_basin_volumes_Å3": {"Ba": 24.0, "V": 6.6, "Se": 16.2, "O": 15.3, "F": 13.7}}, "ground_state": {"method": "r²SCAN", "program": "our DFT code", "energy_above_hull_meV_per_atom": 0, "magnetic_order": "none"}, "run_times": {"this_property": ["Our DFT code, r²SCAN single point with Bader charges (72 atoms, 36 k-points): 62 s on 16 vCPUs (Intel Xeon)."]}}